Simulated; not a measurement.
{"series": "A free film of a compound in the phase tetragonal (P4₂/nmc) with (100) faces, 8 layers of cations thick, at -1.5% biaxial strain, bare", "what_changes": "the compound", "about": "These values are gathered from the members' own records, and the series may have further members that aren't given here. A pair of members is compared in the methods that have both. The methods disagree on it if two put it in opposite orders, each by more than any stated margin, and it's otherwise too close to tell if one is within that margin. Signs are counted likewise. A percentage is null where the mean size is within the margin. Agreement between methods doesn't show that they're right.", "quantities": [{"quantity": "the film's energy over the compound's usual crystal, in meV per cation", "methods_and_checks": ["Single points, in VASP unless another code is named, on r²SCAN+rVV10 structures that the learned potential PET-MAD searched, at 0 K with static nuclei. One-shot HSE06 is HSE06's energy and levels on r²SCAN+rVV10's orbitals, without self-consistency. r²SCAN+rVV10's bare surface energies, as means over Wulff shapes, against 17 measured on oxides, nearly all by calorimetry on powders: 28% off on average (our mark is 25%), and 7 are too large in size; the changes between them are 79% off (mark 50%), and 37 of 49 go the right way. This missed our marks. The measurements disagree too: monoclinic ZrO2 has 3.45 J/m² by its heat of solution (Radha et al., 2009), and 1.93 by that of adsorbing water (Drazin and Castro, 2015). r²SCAN+rVV10's shifts of the outer atoms, against 18 from diffraction on TiO2, Al2O3, MgO and ZnO: 64% off on average (our mark is 40%), and 12 are too large in size; 16 of 18 have the right sign. This missed our marks. A search with twice the effort, from another seed, found a lower form, by over 0.02 J/m², in 0 of 40 bare films that keep their phase. The largest gain was 0.00 J/m², or 0% of their mean surface energy. The records give the forms so found, but a film with no such start may have missed as much."], "members": [{"member": "HfO2", "note": "It has left its phase, as it was cut.", "r²SCAN+rVV10": 601.7, "r²SCAN": 543.6, "PBEsol": 491.3, "LDA": 528.6, "one-shot HSE06": 501.1, "HSE06": 498.4}, {"member": "ZrO2", "note": "It has left its phase, as it was cut.", "r²SCAN+rVV10": 527.0, "r²SCAN": 473.9, "PBEsol": 427.6, "LDA": 464.7, "one-shot HSE06": 442.5, "HSE06": 440.9}, {"member": "Hf0.5Zr0.5O2", "note": "It has left its phase, as it was cut.", "r²SCAN+rVV10": 562.8, "r²SCAN": 507.0, "PBEsol": 457.9, "LDA": 495.1, "one-shot HSE06": 470.0, "HSE06": 467.8}], "agreement": {"margin": 3.0, "all methods": {"on_each_member's_sign": {"agree": 3, "disagree": 0}, "on_each_pair's_order": {"agree": 3, "disagree": 0}}, "r²SCAN against r²SCAN+rVV10": {"on_each_member's_sign": {"agree": 3, "disagree": 0}, "on_each_pair's_order": {"agree": 3, "disagree": 0}, "mean_difference": -55.7, "mean_absolute_difference_as_percent_of_the_mean_size": 9.9, "mean_absolute_difference_in_changes_between_members_as_percent_of_their_mean_size": 6.7}, "PBEsol against r²SCAN+rVV10": {"on_each_member's_sign": {"agree": 3, "disagree": 0}, "on_each_pair's_order": {"agree": 3, "disagree": 0}, "mean_difference": -105.0, "mean_absolute_difference_as_percent_of_the_mean_size": 18.6, "mean_absolute_difference_in_changes_between_members_as_percent_of_their_mean_size": 14.7}, "LDA against r²SCAN+rVV10": {"on_each_member's_sign": {"agree": 3, "disagree": 0}, "on_each_pair's_order": {"agree": 3, "disagree": 0}, "mean_difference": -67.7, "mean_absolute_difference_as_percent_of_the_mean_size": 12.0, "mean_absolute_difference_in_changes_between_members_as_percent_of_their_mean_size": 14.5}, "one-shot HSE06 against r²SCAN+rVV10": {"on_each_member's_sign": {"agree": 3, "disagree": 0}, "on_each_pair's_order": {"agree": 3, "disagree": 0}, "mean_difference": -92.6, "mean_absolute_difference_as_percent_of_the_mean_size": 16.4, "mean_absolute_difference_in_changes_between_members_as_percent_of_their_mean_size": 21.6}, "HSE06 against r²SCAN+rVV10": {"on_each_member's_sign": {"agree": 3, "disagree": 0}, "on_each_pair's_order": {"agree": 3, "disagree": 0}, "mean_difference": -94.8, "mean_absolute_difference_as_percent_of_the_mean_size": 16.8, "mean_absolute_difference_in_changes_between_members_as_percent_of_their_mean_size": 23.0}}}, {"quantity": "the film's gap, in eV", "methods_and_checks": ["Single points, in VASP unless another code is named, on r²SCAN+rVV10 structures that the learned potential PET-MAD searched, at 0 K with static nuclei. One-shot HSE06 is HSE06's energy and levels on r²SCAN+rVV10's orbitals, without self-consistency. The crystals' ionisation energies in HSE06, one-shot or self-consistent, against 9 from photoemission on oxides and GaN: 7% off on average (our mark is 10%), and 3 are too large in size; the changes between them are 71% off (mark 50%), and 24 of 27 go the right way. This missed our marks. A search with twice the effort, from another seed, found a lower form, by over 0.02 J/m², in 0 of 40 bare films that keep their phase. The largest gain was 0.00 J/m², or 0% of their mean surface energy. The records give the forms so found, but a film with no such start may have missed as much. One-shot gaps are wider than self-consistent ones by 10% in TiO2, 32% in CeO2, and within 5% of them in our other compounds that had both."], "members": [{"member": "HfO2", "note": "It has left its phase, as it was cut.", "r²SCAN+rVV10": 4.13, "one-shot HSE06": 5.31, "HSE06": 5.2}, {"member": "ZrO2", "note": "It has left its phase, as it was cut.", "r²SCAN+rVV10": 3.88, "one-shot HSE06": 5.06, "HSE06": 4.96}, {"member": "Hf0.5Zr0.5O2", "note": "It has left its phase, as it was cut.", "r²SCAN+rVV10": 3.91, "one-shot HSE06": 5.09, "HSE06": 4.99}], "agreement": {"margin": 0.05, "all methods": {"on_each_member's_sign": {"agree": 3, "disagree": 0}, "on_each_pair's_order": {"agree": 2, "disagree": 0, "too_close_to_tell": 1}}, "one-shot HSE06 against r²SCAN+rVV10": {"on_each_member's_sign": {"agree": 3, "disagree": 0}, "on_each_pair's_order": {"agree": 2, "disagree": 0, "too_close_to_tell": 1}, "mean_difference": 1.18, "mean_absolute_difference_as_percent_of_the_mean_size": 29.7, "mean_absolute_difference_in_changes_between_members_as_percent_of_their_mean_size": 0.0}, "HSE06 against r²SCAN+rVV10": {"on_each_member's_sign": {"agree": 3, "disagree": 0}, "on_each_pair's_order": {"agree": 2, "disagree": 0, "too_close_to_tell": 1}, "mean_difference": 1.08, "mean_absolute_difference_as_percent_of_the_mean_size": 27.1, "mean_absolute_difference_in_changes_between_members_as_percent_of_their_mean_size": 4.0}}}]}